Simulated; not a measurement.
{"formula": "La5Si3", "space_group": "I4/mcm", "property": "magnetic order and moments", "units": {"net spin moment": "μB per formula unit", "spin moment of La": "μB"}, "notes": ["An atom's calculated moment is the spin within a sphere whose radius is about 0.4 of its shortest bond. That isn't what is measured: in an ionic crystal it leaves out part of the ion's spin, a tenth in one test. So no difference from a measured moment is worked out.", "The measured volume is a single paper's, mostly at room temperature, and other papers' can differ from it by 1 or 2%.", "A ground state's magnetic order is among collinear orders.", "A ground state's net spin moment is of the spins alone.", "A ground state's spin moment of La is of the spin within an atomic sphere.", "A hybrid's magnetic order is among a few collinear orders from r²SCAN's search.", "The starting structure is a measured one from the Crystallography Open Database, with 16 atoms in the primitive cell.", "Each ground state has the lowest of a few collinear magnetic orders, which needn't be the real crystal's.", "A method without structure_from relaxed the crystal itself. Its time sums all of its runs on this crystal, with any search of magnetic orders. A method with structure_from starts from that ground state, whose runs its time leaves out, and so does one with relaxed_again_from, which then relaxes the crystal by its own method. Runs on elements and free atoms, which many crystals share, are mostly left out too. Machines differ, so like runs' times can differ severalfold. K-points are counted before symmetry."], "calculated": {"the local density approximation": [{"method": "LDA", "program": "our DFT code", "values": {"magnetic order": "none", "net spin moment": 0.0, "spin moment of La": 0.0}, "volume_above_measured_percent": -7.7, "vCPU_hours": 0.4, "longest_run": "Our DFT code, LDA single point (16 atoms, 245 k-points): 24 s on 4 vCPUs (AMD EPYC)"}], "GGAs": [{"method": "AM05", "program": "VASP 6.6.1", "values": {"magnetic order": "none", "net spin moment": 0.0, "spin moment of La": 0.0}, "volume_above_measured_percent": -5.1}, {"method": "BLYP", "program": "our DFT code", "values": {"magnetic order": "none", "net spin moment": 0.0, "spin moment of La": 0.0}, "volume_above_measured_percent": 6.5, "vCPU_hours": 0.83, "longest_run": "Our DFT code, BLYP single point (16 atoms, 75 k-points, spin-polarised, light settings): 70 s on 4 vCPUs (Intel Xeon)"}, {"method": "PBE", "program": "VASP 6.6.1", "values": {"magnetic order": "none", "net spin moment": 0.0, "spin moment of La": 0.0}, "volume_above_measured_percent": -0.4}, {"method": "PBE", "program": "our DFT code", "values": {"magnetic order": "none", "net spin moment": 0.0, "spin moment of La": 0.0}, "volume_above_measured_percent": -0.4, "vCPU_hours": 0.65, "longest_run": "Our DFT code, PBE single point (16 atoms, 3×3×3 k-mesh, spin-polarised): 35 s on 4 vCPUs (Intel Xeon)"}, {"method": "PBEsol", "program": "our DFT code", "values": {"magnetic order": "none", "net spin moment": 0.0, "spin moment of La": 0.0}, "volume_above_measured_percent": -5.2, "vCPU_hours": 0.47, "longest_run": "Our DFT code, PBEsol single point (16 atoms, 75 k-points, spin-polarised, light settings): 53 s on 4 vCPUs (Intel Xeon)"}, {"method": "PBEsol", "program": "VASP 6.6.1", "values": {"magnetic order": "none", "net spin moment": 0.0, "spin moment of La": 0.0}, "volume_above_measured_percent": -5.2}, {"method": "revPBE", "program": "our DFT code", "values": {"magnetic order": "none", "net spin moment": 0.0, "spin moment of La": 0.0}, "volume_above_measured_percent": 1.9, "vCPU_hours": 0.88, "longest_run": "Our DFT code, revPBE single point (16 atoms, 75 k-points, spin-polarised, light settings): 1.7 min on 4 vCPUs (Intel Xeon)"}, {"method": "RPBE", "program": "our DFT code", "qualified_as": {"magnetic order": "undecided"}, "values": {"magnetic order": "ferromagnetic", "net spin moment": 0.53, "spin moment of La": 0.16}, "volume_above_measured_percent": 2.8, "vCPU_hours": 2.3, "longest_run": "Our DFT code, RPBE single point (32 atoms, 64 k-points, spin-polarised, light settings): 2.4 min on 16 vCPUs (AMD EPYC)"}], "GGAs with dispersion forces": [{"method": "BEEF-vdW", "program": "VASP 6.6.1", "values": {"magnetic order": "none", "net spin moment": 0.0, "spin moment of La": 0.0}, "volume_above_measured_percent": -0.2}, {"method": "optB86b-vdW", "program": "VASP 6.6.1", "values": {"magnetic order": "none", "net spin moment": 0.0, "spin moment of La": 0.0}, "volume_above_measured_percent": -3.0}, {"method": "optB88-vdW", "program": "VASP 6.6.1", "values": {"magnetic order": "none", "net spin moment": 0.0, "spin moment of La": 0.0}, "volume_above_measured_percent": -0.9}, {"method": "PBE+D3", "program": "our DFT code", "values": {"magnetic order": "none", "net spin moment": 0.0, "spin moment of La": 0.0}, "volume_above_measured_percent": -5.0, "vCPU_hours": 0.76, "longest_run": "Our DFT code, PBE+D3 single point (16 atoms, 75 k-points, spin-polarised, light settings): 77 s on 4 vCPUs (Intel Xeon)"}, {"method": "rev-vdW-DF2", "program": "VASP 6.6.1", "values": {"magnetic order": "none", "net spin moment": 0.0, "spin moment of La": 0.0}, "volume_above_measured_percent": -2.8}, {"method": "revPBE+D3", "program": "our DFT code", "values": {"magnetic order": "none", "net spin moment": 0.0, "spin moment of La": 0.0}, "volume_above_measured_percent": -6.4, "vCPU_hours": 0.47, "longest_run": "Our DFT code, revPBE+D3 single point (16 atoms, 75 k-points, spin-polarised, light settings): 35 s on 4 vCPUs (AMD EPYC)"}, {"method": "rVV10", "program": "VASP 6.6.1", "values": {"magnetic order": "none", "net spin moment": 0.0, "spin moment of La": 0.0}, "volume_above_measured_percent": 1.5}, {"method": "vdW-DF-cx", "program": "VASP 6.6.1", "values": {"magnetic order": "none", "net spin moment": 0.0, "spin moment of La": 0.0}, "volume_above_measured_percent": -4.5}, {"method": "vdW-DF2", "program": "VASP 6.6.1", "values": {"magnetic order": "none", "net spin moment": 0.0, "spin moment of La": 0.0}, "volume_above_measured_percent": 8.5}, {"method": "vdW-DF3-opt2", "program": "VASP 6.6.1", "values": {"magnetic order": "none", "net spin moment": 0.0, "spin moment of La": 0.0}, "volume_above_measured_percent": -3.3}], "meta-GGAs": [{"method": "LAK", "program": "VASP 6.6.1", "values": {"magnetic order": "ferromagnetic", "net spin moment": 0.9, "spin moment of La": 0.39}, "volume_above_measured_percent": 5.3}, {"method": "MS2", "program": "VASP 6.6.1", "values": {"magnetic order": "none", "net spin moment": 0.0, "spin moment of La": 0.0}, "volume_above_measured_percent": -2.6}, {"method": "revTPSS", "program": "VASP 6.6.1", "values": {"magnetic order": "none", "net spin moment": 0.0, "spin moment of La": 0.0}, "volume_above_measured_percent": -3.1}, {"method": "r²SCAN", "program": "our DFT code", "values": {"magnetic order": "ferromagnetic", "net spin moment": 0.92, "spin moment of La": 0.35}, "volume_above_measured_percent": 1.0, "vCPU_hours": 4.6, "longest_run": "Our DFT code, r²SCAN single point (64 atoms, 50 k-points, spin-polarised): 8.3 min on 16 vCPUs (AMD EPYC)"}, {"method": "r²SCAN", "program": "VASP 6.6.1", "values": {"magnetic order": "ferromagnetic", "net spin moment": 0.96, "spin moment of La": 0.36}, "volume_above_measured_percent": 1.0}, {"method": "r²SCAN+D3", "program": "our DFT code", "values": {"magnetic order": "ferromagnetic", "net spin moment": 0.89, "spin moment of La": 0.34}, "volume_above_measured_percent": -1.1, "vCPU_hours": 3.2, "longest_run": "Our DFT code, r²SCAN+D3 single point (64 atoms, 32 k-points, spin-polarised, light settings): 2.9 min on 16 vCPUs (Intel Xeon)"}, {"method": "r²SCAN+D4", "program": "our DFT code", "values": {"magnetic order": "ferromagnetic", "net spin moment": 0.91, "spin moment of La": 0.35}, "volume_above_measured_percent": -0.1, "vCPU_hours": 4.2, "longest_run": "Our DFT code, r²SCAN+D4 relaxation (32 atoms, 75 k-points, spin-polarised, 5 steps): 3.4 min on 16 vCPUs (AMD EPYC)"}, {"method": "r²SCAN+rVV10", "program": "our DFT code", "values": {"magnetic order": "ferromagnetic", "net spin moment": 0.91, "spin moment of La": 0.34}, "volume_above_measured_percent": -0.5, "vCPU_hours": 3.4, "longest_run": "Our DFT code, r²SCAN+rVV10 relaxation (32 atoms, 75 k-points, spin-polarised, 5 steps): 3.2 min on 16 vCPUs (AMD EPYC)"}, {"method": "SCAN", "program": "VASP 6.6.1", "values": {"magnetic order": "ferromagnetic", "net spin moment": 1.09, "spin moment of La": 0.39}, "volume_above_measured_percent": 0.2}], "hybrid functionals": [{"method": "B3LYP", "program": "our DFT code", "qualified_as": {"magnetic order": "with moments that are too faint to trust"}, "values": {"magnetic order": "ferromagnetic", "net spin moment": 0.25, "spin moment of La": 0.1}, "volume_above_measured_percent": 4.9, "vCPU_hours": 16, "longest_run": "Our DFT code, B3LYP relaxation (16 atoms, 16 k-points, spin-polarised, 6 steps): 13 min on 16 vCPUs (Intel Xeon)"}, {"method": "HSE06", "program": "our DFT code", "qualified_as": {"magnetic order": "undecided"}, "notes": ["In a magnetic alloy or element, HSE06 has several states of the d orbitals, and one of lower symmetry may lie below this one. In our tests in HSE06 one did in four of eight such metals, by 0.04 to 0.21 eV per atom. Opposed spins can themselves lower the symmetry and reach such a state, so the difference between the two orders may be off by as much."], "values": {"magnetic order": "ferromagnetic", "net spin moment": 0.91, "spin moment of La": 0.35}, "volume_above_measured_percent": 0.5, "vCPU_hours": 16, "longest_run": "Our DFT code, HSE06 relaxation (32 atoms, 8 k-points, spin-polarised, 4 steps): 12 min on 32 vCPUs (AMD EPYC)"}, {"method": "HSE06", "program": "VASP 6.6.1", "qualified_as": {"magnetic order": "its energy against the other sort of order wasn't established"}, "values": {"magnetic order": "ferromagnetic", "net spin moment": 0.19, "spin moment of La": 0.21}, "volume_above_measured_percent": 0.6}, {"method": "HSE06+D3", "program": "our DFT code", "qualified_as": {"magnetic order": "with moments that are too faint to trust"}, "values": {"magnetic order": "ferrimagnetic", "net spin moment": 0.02, "spin moment of La": 0.13}, "volume_above_measured_percent": -6.7, "vCPU_hours": 13, "longest_run": "Our DFT code, HSE06+D3 relaxation (16 atoms, 16 k-points, spin-polarised, 6 steps): 13 min on 16 vCPUs (AMD EPYC)"}, {"method": "r²SCAN0", "program": "our DFT code", "qualified_as": {"magnetic order": "undecided"}, "notes": ["In a magnetic alloy or element, r²SCAN0 has several states of the d orbitals, and one of lower symmetry may lie below this one. In our tests in HSE06 one did in four of eight such metals, by 0.04 to 0.21 eV per atom. Opposed spins can themselves lower the symmetry and reach such a state, so the difference between the two orders may be off by as much."], "values": {"magnetic order": "ferrimagnetic", "net spin moment": 0.13, "spin moment of La": 0.34}, "volume_above_measured_percent": 1.2, "vCPU_hours": 27, "longest_run": "Our DFT code, r²SCAN0 relaxation (32 atoms, 8 k-points, spin-polarised, 5 steps): 23 min on 32 vCPUs (AMD EPYC)"}, {"method": "r²SCANh", "program": "our DFT code", "qualified_as": {"magnetic order": "its energy against the other sort of order wasn't established"}, "values": {"magnetic order": "ferromagnetic", "net spin moment": 0.2, "spin moment of La": 0.25}, "volume_above_measured_percent": 0.7, "vCPU_hours": 15, "longest_run": "Our DFT code, r²SCANh single point (32 atoms, 8 k-points, spin-polarised): 16 min on 32 vCPUs (Intel Xeon)"}]}, "without_a_value": [{"methods": ["r²SCAN in ABINIT"], "why": "It gave no result. It was stopped before it finished."}, {"methods": ["r²SCAN-L in VASP"], "why": "Our set-up doesn't run it."}, {"methods": ["OFR2 in VASP"], "why": "Our set-up doesn't run it."}]}